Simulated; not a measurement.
{"formula": "Mg3HfPt2", "space_group": "Pmc2_1", "property": "electric field gradients and quadrupole couplings", "method": {"name": "r²SCAN", "program": "dft", "known_error": "These runs use's own PAW data, which differ from the ground state's."}, "notes": ["The gradients are for atoms at rest. Vzz is the tensor's principal value of largest size. A coupling is the size of eQVzz/h, for the isotope's tabulated quadrupole moment Q (Stone, IAEA, INDC(NDS)-0833, 2021). A site's number counts its element's sites in the structure's order.", "Spin–orbit coupling is left out, which can move the gradients at and beside Hf and Pt. In our tests it moved some heavy elements' by next to nothing, and Bi's in Bi₂Se₃ by over half."], "caution": "Some of these results are doubtful; see the notes after them.", "values": {"sites": {"Mg1": {"Vzz_1e21_V_per_m2": -0.68, "asymmetry": 0.66, "isotope": "25Mg", "quadrupole_coupling_size_MHz": 3.28, "highest_NQR_line_MHz": 0.916}, "Mg2": {"Vzz_1e21_V_per_m2": 1.32, "asymmetry": 0.24, "isotope": "25Mg", "quadrupole_coupling_size_MHz": 6.37, "highest_NQR_line_MHz": 1.89}, "Mg3": {"Vzz_1e21_V_per_m2": -1.46, "asymmetry": 0.32, "isotope": "25Mg", "quadrupole_coupling_size_MHz": 7.05, "highest_NQR_line_MHz": 2.07}, "Hf": {"Vzz_1e21_V_per_m2": 10.2, "asymmetry": 0.67, "isotope": "177Hf", "quadrupole_coupling_size_MHz": 832, "highest_NQR_line_MHz": 170}, "Pt1": {"Vzz_1e21_V_per_m2": 18.0, "asymmetry": 0.78, "Vzz_axis": "along c"}, "Pt2": {"Vzz_1e21_V_per_m2": 11.0, "asymmetry": 0.75, "Vzz_axis": "at 83° to its shortest bond (to Mg)"}}}, "structure": {"cell": {"a": 4.195, "b": 8.179, "c": 6.452}, "sites": [["Mg", "2a", 0, 0.0832, 0], ["Mg", "2a", 0, 0.2943, 0.4024], ["Mg", "2b", 0.5, 0.1866, 0.6864], ["Hf", "2b", 0.5, 0.4218, 0.0755], ["Pt", "2a", 0, 0.3966, 0.796], ["Pt", "2b", 0.5, 0.1329, 0.2735]], "relaxed_in": "r²SCAN", "starting_structure": "a calculated one from the Alexandria database"}, "ground_state": {"method": "r²SCAN", "program": "dft", "energy_above_hull_meV_per_atom": 47, "magnetic_order": "none"}, "notes_on_the_results": {"notes": ["By Löwdin's projections in the DFT code, Pt1's d orbitals hold 9.18 electrons, and dxy + dx²−y² − (dxz + dyz)/2 − dz² is −0.01, with z along the axis of Vzz; Pt2's d orbitals hold 9.39 electrons, and dxy + dx²−y² − (dxz + dyz)/2 − dz² is +0.11, with z along the axis of Vzz. These counts move charge from anions to cations, so they compare only between sites with like neighbours, and to about 0.03 electron. A positive imbalance makes Vzz more positive, but uneven p orbitals, which aren't counted, often outweigh it.", "The gradient at Pt1 and Pt2 is what is left of large parts that cancel.", "At Mg1, Mg2, Mg3 and Hf, a coarser mesh of k-points may change the gradient by up to a quarter, or by 0.04 × 10²¹ V/m² where it is small.", "We haven't compared a gradient at Pt1 and Pt2 with measurement, so the known error doesn't cover it."]}, "run_times": {"this_property": ["r²SCAN single point with electric field gradients (12 atoms, 800 k-points): 2.3 min on 4 vCPUs (Intel Xeon).", "r²SCAN single point with electric field gradients on a coarser k-mesh as a check (12 atoms, 400 k-points): 82 s on 4 vCPUs (Intel Xeon).", "r²SCAN single point (12 atoms, 400 k-points): 2.1 min on 4 vCPUs (Intel Xeon).", "Together these used 23 vCPU-minutes."]}}